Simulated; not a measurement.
{"formula": "CdSiAsP", "space_group": "I2_12_12_1", "property": "effective masses", "method": {"name": "r²SCAN without spin–orbit coupling or phonons, as the bare bands' conductivity masses, averaged over each edge's carriers at 300 K", "program": "The DFT code and BoltzTraP2 26.3.1", "known_error": "In our tests against HSE06 with spin–orbit coupling, r²SCAN's mean masses were 8% off for the electrons of 12 semiconductors and 13% off for the holes of nine, which were mostly too light."}, "notes": ["A carrier's mass is the harmonic mean over directions.", "The distance to the next band is the least at one k-point, among the states within 0.1 eV of the edge.", "The remaining notes are on the crystal's structure and ground state.", "The gap in r²SCAN is typically 20 to 30% too narrow, by our tests."], "structure": {"cell": {"a": 5.765, "b": 5.845, "c": 10.705}, "sites": [["Cd", "4c", 0, 0.25, 0.1172], ["Si", "4c", 0, 0.25, 0.6209], ["As", "4a", 0.2882, 0, 0.25], ["P", "4b", 0.25, 0.5486, 0]], "relaxed_in": "r²SCAN", "starting_structure": "a calculated one, made by putting other elements into a structure from the Materials Project or the Crystallography Open Database and relaxing it with the learned potential PET-OMat"}, "values": {"electron_mass_mₑ": 0.34, "electron_masses_by_direction_mₑ": {"along b": 0.29, "along a": 0.3, "along c": 0.51}, "electron_density_of_states_mass_mₑ": 0.35, "effective_density_of_conduction_states_at_300_K_per_cm3": 5.1e+18, "conduction_bottom_at": "Γ", "distance_to_the_next_conduction_band_eV": 0.31, "hole_mass_mₑ": 0.4, "hole_masses_by_direction_mₑ": {"along c": 0.27, "along a": 0.5, "along b": 0.54}, "hole_density_of_states_mass_mₑ": 0.4, "effective_density_of_valence_states_at_300_K_per_cm3": 6.4e+18, "valence_top_at": "Γ", "distance_to_the_next_valence_band_eV": 0.17}, "ground_state": {"method": "r²SCAN", "program": "dft", "energy_above_hull_meV_per_atom": 6, "magnetic_order": "none"}, "run_times": {"this_property": ["r²SCAN single point with band energies (8 atoms, 72 k-points, bands at 58 k-points): 22 s on 4 vCPUs (AMD EPYC).", "r²SCAN single point with band energies, 5 runs (8 atoms, 72 k-points): from 12 s (bands at 261 k-points) to 19 s (bands at 320 k-points) on 16 vCPUs (AMD EPYC), summing to 74 s.", "BoltzTraP2, band interpolation and Boltzmann transport (8 atoms, 5 bands, 828 irreducible k-points): 32 s on 4 vCPUs (AMD EPYC).", "Together these used 23 vCPU-minutes."]}}